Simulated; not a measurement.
{"formula": "TiO2", "space_group": "P4_2/mnm", "property": "surface energy and band edges", "of": {"face": "(1 0 0)", "termination": "O, with Ti at 0.90 Å beneath it as cut"}, "method": {"name": "r²SCAN on a slab, with HSE06 for the band edges that are marked so", "program": "dft", "known_error": "In our tests on ten faces, ionisation energies were on average 0.4 eV off in HSE06 and 0.8 in r²SCAN, and up to 1.1 and 1.7 too low (MgO), and seven faces' affinities 0.3 and 0.4 eV off on average, and up to 0.9 and 1.2; the surface energy is untested."}, "notes": ["The cut breaks 14.7 Ti–O (1.98 Å) bonds per nm², for the two new faces together.", "The slab is bare and stoichiometric. A learned potential (PET-OMat) chose its cut and starting positions, from which r²SCAN relaxed it, with its middle held. A reconstruction may have been missed.", "The remaining notes are on the crystal's structure and ground state.", "A real form can lie above another if it is made at high pressure or temperature. DFT can also misrank two forms, as r²SCAN puts rutile above anatase, and hcp Co above bcc.", "The gap in r²SCAN is typically 20 to 30% too narrow, by our tests."], "structure": {"cell": {"a": 4.597, "c": 2.953}, "sites": [["Ti", "2a", 0, 0, 0], ["O", "4f", 0.3046, 0.3046, 0]], "relaxed_in": "r²SCAN", "starting_structure": "a measured one from the Crystallography Open Database", "slab": {"atoms": 30, "thickness_A": 23.0, "surface_cell": {"a": 2.95, "b": 4.6, "gamma": 90.0}}}, "values": {"surface_energy_J_per_m2": 0.94, "ionisation_energy_eV": 7.77, "electron_affinity_eV": 5.54, "ionisation_energy_hse06_eV": 8.54, "electron_affinity_hse06_eV": 5.15, "gap_at_face_eV": 2.22, "tensile_surface_stress_averaged_over_directions_N_per_m": -0.1, "outer_atoms_move_out_from_slab_middle_A": {"O": 0.05}}, "measured": ["The measured ionisation energy is 8.2 eV, on the (110) face, by ultraviolet photoelectron spectroscopy (assessed by Kang and Hybertsen, arXiv:1006.4085, 2010).", "A measured value depends on the face, and on how clean and flat the surface was.", "Measured on TiO2 (rutile, P42/mnm): electron affinity 3.9 eV (approximate).", "Measured on TiO2 (rutile, P42/mnm): electron affinity 4 eV.", "Measured on TiO2 (P42/mnm): ionisation energy 7.67 eV (single crystal, (110) face, UPS work function plus XPS valence-band edge).", "Measured on TiO2 (P42/mnm): ionisation energy 8 eV ((110) face).", "Measured on TiO2 (P42/mnm): ionisation energy 8.2 eV ((110) face).", "Measured on TiO2 (rutile, P42/mnm): mean surface energy 2.2 J/m² (anhydrous surface).", "Measured on TiO2 (rutile, P42/mnm): mean surface energy 2.2 J/m² (surface enthalpy)."], "ground_state": {"method": "r²SCAN", "program": "dft", "energy_above_hull_meV_per_atom": 14, "magnetic_order": "none"}, "notes_on_the_results": {"notes": ["The remaining notes are on the crystal's structure and ground state.", "The crystal lies 14 meV per atom above another structure of this formula, a measured one (COD 7206075) in space group I4_1/amd."]}, "run_times": {"this_property": ["The learned potential PET-OMat, screening and relaxations of candidate slabs, 3 runs (at most 128 atoms): from 37 s (1 face) to 3.1 min (12 faces) on 16 vCPUs (Intel Xeon), summing to 4.8 min.", "r²SCAN relaxation in a fixed cell, 5 runs (cell with vacuum): from 14 s (30 atoms, 12 k-points, 4 steps) to 1.8 min (48 atoms, 12 k-points, 7 steps) on 16 vCPUs, summing to 4.4 min.", "r²SCAN relaxation in a fixed cell (18 atoms, 24 k-points, cell with vacuum, 8 steps): 2.3 min on 4 vCPUs (Intel Xeon).", "r²SCAN single point, 10 runs: from 4 s (6 atoms, 224 k-points) to 42 s (30 atoms, 28 k-points, cell with vacuum) on 4 vCPUs (Intel Xeon), summing to 3.3 min.", "r²SCAN single point, 2 runs (cell with vacuum): 31 s (42 atoms, 28 k-points) and 35 s (48 atoms, 20 k-points) on 16 vCPUs (Intel Xeon).", "r²SCAN single point with band energies, 3 runs (cell with vacuum): from 27 s (48 atoms, 20 k-points, bands at 28 k-points) to 62 s (42 atoms, 28 k-points, bands at 34 k-points) on 16 vCPUs, summing to 2.3 min.", "r²SCAN single point with band energies, 2 runs (6 atoms, bands at 1 k-point): 2 s (175 k-points) and 3 s (200 k-points) on 4 vCPUs (Intel Xeon).", "HSE06 single point with band energies (6 atoms, 200 k-points, bands at 3 k-points): 1.7 min on 16 vCPUs (Intel Xeon).", "HSE06 single point, 3 runs (cell with vacuum): from 30 s (18 atoms, 15 k-points) to 2.2 min (30 atoms, 9 k-points) on 16 vCPUs (AMD EPYC), summing to 3.7 min.", "Together these used 5.2 vCPU-hours.", "These runs were for 3 cuts of its faces together."]}}